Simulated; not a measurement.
{"formula": "Zr2NiAs", "space_group": "P2_1/m", "property": "optical response and colour of a metal", "method": {"name": "r²SCAN", "program": "dft", "known_error": "In our tests on 21 metals, its reflectance near 633 nm missed the measured one by 4 percentage points in the median, but by 19 to 28 in copper, TiN and AuAl₂, and in an earlier test by 38 in VN."}, "notes": ["The spectrum is that of independent particles, without local fields or spin–orbit coupling. The free electrons' damping isn't calculated, but taken as 0.1 eV. The transitions between bands are smeared by 0.1 eV, and their lifetimes, which would smooth peaks and dips, are left out.", "A reflectance is a flat surface's at normal incidence, and the colour is that of its mirror reflection in daylight. They and ε are means over polarisations. The film is free-standing and has that mean ε, and the sunlight is AM1.5G. The sphere is far smaller than the wavelength, and a value for a range is a mean over photon energy.", "The lowest plasmon is taken as the first energy at which ε₁ rises through zero with an ε₂ under 2, or under 5 if that zero is sharp. The strongest peak of energy loss can lie far higher. Over 8 eV ε₁ often grazes zero, so the plasmon can be many eV wide, and another zero could have counted. Its energy hasn't been tested against measurement."], "structure": {"cell": {"a": 5.331, "b": 3.71, "c": 7.593, "beta": 110.01}, "sites": [["Zr", "2e", 0.2073, 0.25, 0.4206], ["Zr", "2e", 0.7274, 0.25, 0.9343], ["Ni", "2e", 0.1394, 0.25, 0.7968], ["As", "2e", 0.638, 0.25, 0.2904]], "relaxed_in": "r²SCAN", "starting_structure": "a calculated one, made by putting other elements into a structure from the Materials Project or the Crystallography Open Database and relaxing it with the learned potential PET-OMat"}, "values": {"unscreened_plasma_energy_of_free_electrons_eV": 2.97, "least_unscreened_plasma_energy_over_polarisations_eV": 1.9, "polarisation_of_plasmon_and_onset": "in the direction in which the crystal conducts best", "lowest_plasmon_eV": 17.71, "interband_onset_eV": null, "reflectance_percent": {"450 nm": 45, "550 nm": 41, "633 nm": 46, "650 nm": 46}, "permittivity_at_633_nm": {"ε1": 3.5, "ε2": 15}, "interband_ε2": {"0.5 eV": 65, "0.75 eV": 44, "1 eV": 28, "1.25 eV": 18, "1.5 eV": 17, "2 eV": 15, "3 eV": 14, "5 eV": 12}, "colour_CIELAB": {"L*": 71, "a*": 4, "b*": -2, "C*": 5}, "sunlight_absorbed_by_an_opaque_piece_percent": 49, "daylight_through_a_10_nm_film_percent": 32, "width_of_hyperbolic_range_eV": 0.0, "absorption_of_a_small_sphere_in_water_um2_per_um3": {"400 to 700 nm": 14, "700 to 1350 nm": 6.7}, "mean_interband_ε2_from_800_to_2500_nm": 32}, "ground_state": {"method": "r²SCAN", "program": "dft", "energy_above_hull_meV_per_atom": 0, "magnetic_order": "none"}, "notes_on_the_results": {"notes": ["The free electrons' plasma energy is 2.97 eV (4.0 along b, 2.6 nearly perpendicular to the bc plane and 1.9 at 4° from c). The plasmon is given for light polarised in the direction in which the crystal conducts best. That polarisation's ε₁ first rises through zero at 1.26 eV, but with an ε₂ of 16 that is too damped to count as a plasmon. The lowest zero that is sharp, or has little loss, is the plasmon at 17.71 eV.", "For light polarised in the direction in which the crystal conducts best, the ε₂ of the transitions between bands is already over 1 at 0.3 eV, the lowest energy that is looked at, so no onset is given. A clear window, in which it stays under 1 just above the plasmon, is looked for only where the plasmon lies under 5 eV.", "At 633 nm, depending on the polarisation, the reflectance runs from 43 to 47%, a contrast of 5 points by the unrounded values.", "The absorption of a small sphere of it in water has no strong, clear peak between 0.5 and 5 eV, but rises to 41 μm² per μm³ by 5 eV. The sphere's plasmon needs ε₁ near −3.5 and a small ε₂.", "From 6.89 eV to 7.64 eV, ε₁ is negative for one polarisation and positive for another, and that is the widest of several such stretches. But to count as hyperbolic it has to be larger in size than ε₂ in both, and no such range is 0.05 eV wide. Within that stretch it comes nearest at 7.24 eV, where ε is −2.5 + 8.2i at 15° from a and 1.4 + 7.1i at 35° from c."]}, "run_times": {"this_property": ["r²SCAN single point with independent-particle optics (8 atoms, 420 k-points, 72 empty bands): 55 min on 4 vCPUs (AMD EPYC)."]}}